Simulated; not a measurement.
{"formula": "PbGeO3", "space_group": "R-3", "property": "spin–orbit splittings at the band edges", "method": {"name": "r²SCAN with spin–orbit coupling", "program": "dft", "known_error": "In our tests on 11 semiconductors with no atom heavier than tellurium, r²SCAN's split-off energies were typically 5% under the measured ones (in Carrier and Wei, arXiv:cond-mat/0403409), while its gaps are usually too narrow, and its spin splittings have had only one test against measurement (Sakano et al., arXiv:1205.3005)."}, "notes": ["The bands, and so the gap, were made self-consistent with spin–orbit coupling, with no atom moved.", "The crystal has an inversion, which with time reversal keeps every level twofold, so no band's spins are split.", "Coordinates of k are in the reciprocal axes of the conventional cell.", "The remaining notes are on the crystal's structure and ground state.", "The gap in r²SCAN is typically 20 to 30% too narrow, by our tests.", "With spin–orbit coupling a gap in r²SCAN is usually too narrow, so it needn't be nearer the real one than the gap without."], "caution": "The crystal's structure or ground state is in some doubt; see the notes after the results.", "values": {"r²SCAN_gap_without_the_coupling_eV": 3.19, "r²SCAN_gap_with_the_coupling_eV": 3.06, "valence_top_at": "zone-boundary point k = (0, 1, 0.5)", "conduction_bottom_at": "near k = (0.02, 0, 0.47)", "valence_spin_splitting_meV": 0, "valence_spin_splitting_coefficient_α_eV_Å": 0, "conduction_spin_splitting_meV": 0, "conduction_spin_splitting_coefficient_α_eV_Å": 0}, "measured": ["Measured on PbGeO3 (phase not stated): optical gap 3.94 eV (powder, nanostructure, flower-like microstructures of nanorods 100-300 nm wide, optical absorption edge)."], "structure": {"cell": {"a": 15.636, "c": 7.289}, "sites": [["Pb", "18f", 0.0466, 0.2542, 0.463], ["Ge", "18f", 0.0428, 0.2204, 0.9778], ["O", "18f", 0.0004, 0.2538, 0.7852], ["O", "18f", 0.0167, 0.4532, 0.8013], ["O", "18f", 0.056, 0.8769, 0.8986]], "relaxed_in": "r²SCAN", "starting_structure": "a measured one from the Crystallography Open Database"}, "ground_state": {"method": "r²SCAN", "program": "dft", "energy_above_hull_meV_per_atom": 0, "magnetic_order": "none"}, "notes_on_the_results": {"notes": ["Without the coupling, neither edge is a threefold level that lies clear of the other bands, so no split-off energy is given.", "The remaining notes are on the crystal's structure and ground state.", "The ground state's band edges weren't searched for again with spin–orbit coupling, so its gap with that may be too wide."]}, "run_times": {"this_property": ["r²SCAN+SOC single point with band energies (30 atoms, 28 k-points, with a search for the band edges over many further k-points): 24 s on 16 vCPUs (AMD EPYC)."]}}